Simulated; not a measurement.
{"formula": "Sc4PN2", "space_group": "Cmcm", "property": "magnetic ground state among collinear orders", "method": {"name": "r²SCAN", "program": "dft", "known_error": "On metals with no moment on V to Ni or in an f shell in our tests, it told rightly whether a magnet has a net moment or is an antiferromagnet in 4 of 7, gave moments to 7 of 18 that have no magnetic order, and made weak magnets' moments several times too large. Its competing phases and elements may have used any of our builds. Put on one zero, their energies agreed within 0.13 meV per atom in nine of ten, but about one magnetic run in fifty ended in another state."}, "notes": ["The moments are spins alone, and a site's is that within a sphere whose radius is about 0.4 of its atom's shortest bond.", "A label such as Sc2 counts that element's sites, in the structure's order."], "caution": "Some of these results are doubtful; see the notes after them.", "values": {"magnetic_order": "ferromagnetic", "kind_of_order_is_decided_in_this_method": false, "net_moment_μB_per_formula_unit": 0.78, "magnetisation_T": 0.089, "site_moments_μB": {"Sc2": 0.12, "Sc3": 0.07}, "spin_polarisation_at_fermi_level_percent": -1, "list_of_orders": [{"order": "parallel spins", "energy_meV_per_magnetic_atom": 0}, {"order": "no moments", "energy_meV_per_magnetic_atom": 13.1}]}, "structure": {"cell": {"a": 3.379, "b": 10.831, "c": 11.114}, "sites": [["Sc", "4a", 0, 0, 0], ["Sc", "4c", 0, 0.4292, 0.25], ["Sc", "8f", 0, 0.264, 0.6083], ["P", "4c", 0, 0.1082, 0.25], ["N", "8f", 0, 0.3638, 0.0601]], "relaxed_in": "r²SCAN", "starting_structure": "a calculated one from the Alexandria database"}, "ground_state": {"method": "r²SCAN", "program": "dft", "energy_above_hull_meV_per_atom": 78}, "notes_on_the_results": {"notes": ["By their coarse meshes of k-points, the list's energies can be several meV off.", "The polarisation is averaged over about 0.1 eV, and is negative since it favours the minority spin.", "The magnetic order is undecided, since a rougher run with opposed spins, which are slight within the atomic spheres, ended near or below parallel spins and wasn't followed up. The values are for the lowest of the other states. The pairs that N bridges at over 140° are Sc–N–Sc at 4.37 Å (169°). DFT often gives a metal weak moments that the real one lacks, so this one's may not be real.", "No state is clearly lower than this one, of those found from eight collinear starts. The list's distances and energies, per magnetic atom, are from rougher runs with fewer k-points, on the structure relaxed from parallel spins. With the two compared states relaxed and with the full k-points, the best other state lies 9.0 meV per magnetic atom higher. One rougher run, whose opposed spins are slight within the atomic spheres, ended 1.7 meV per magnetic atom above parallel spins, and isn't counted among the other states. So parallel spins may lead by less or not at all. The atoms that count as magnetic here are 3/4 of the Sc."]}}